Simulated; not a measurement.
{"formula": "Sb2Te", "space_group": "P-3m1", "property": "surface energy and work function", "of": {"face": "(0 1 -1 1)", "termination": "half a plane of Te, with Sb at 0.37 Å beneath it as cut"}, "method": {"name": "r²SCAN+rVV10 on a slab", "program": "dft", "known_error": "In our r²SCAN tests, work functions were 0.2 eV too low on average and up to 0.7 (37 faces of 16 crystals), and five elements' mean surface energies within 21% of measurement; compounds' are untested."}, "notes": ["The surface stress is rough: in our test on one face of a metal, it went from 0.8 to 1.9 N/m with the mesh and the thickness.", "Layers, chains or molecules can stay where the learned potential left them, with forces under the limit, so the outer atoms' moves are unsure.", "The cut leaves half of one plane on each side, and a face that ends in a whole plane can have very different values.", "The cut breaks 6.4 Sb–Te (3.01 to 3.17 Å) and 2.6 Sb–Sb (2.92 Å) bonds per nm², besides 2.6 Sb–Sb (3.41 Å) and 2.6 Sb–Te (3.57 Å) contacts, for the two new faces together.", "The slab is bare and stoichiometric. A learned potential (PET-OMat) chose its cut and starting positions, from which r²SCAN+rVV10 relaxed it, with its middle held. A reconstruction may have been missed, and no other thickness was tried.", "The values leave out spin–orbit coupling."], "caution": "The crystal's structure or ground state is in some doubt; see the notes after the results.", "values": {"surface_energy_J_per_m2": 0.5, "work_function_eV": 4.42, "tensile_surface_stress_averaged_over_directions_N_per_m": 0.8, "outer_atoms_move_out_from_slab_middle_A": {"Te": -0.1}}, "structure": {"cell": {"a": 4.31, "c": 17.788}, "sites": [["Sb", "2c", 0, 0, 0.3489], ["Sb", "2d", "1/3", "2/3", 0.11], ["Sb", "2d", "1/3", "2/3", 0.4344], ["Te", "1a", 0, 0, 0], ["Te", "2d", "1/3", "2/3", 0.7948]], "relaxed_in": "r²SCAN+rVV10", "starting_structure": "a calculated one from the Materials Project", "slab": {"atoms": 54, "thickness_A": 11.0, "surface_cell": {"a": 8.62, "b": 18.3, "gamma": 96.8}}}, "ground_state": {"method": "r²SCAN+rVV10", "program": "dft", "energy_above_hull_meV_per_atom": 5, "magnetic_order": "none"}, "notes_on_the_results": {"notes": ["Another cut of this face gives 0.47 J/m².", "The remaining notes are on the crystal's structure and ground state.", "The ground state's bands, in r²SCAN+rVV10, touch or overlap only slightly, and that functional can close a real gap."]}, "run_times": {"this_property": ["The learned potential PET-OMat, first guess at the structure, which DFT may not use (9 atoms): 11 s on 4 vCPUs (AMD EPYC).", "The learned potential PET-OMat, screening and relaxations of candidate slabs, 3 runs (at most 128 atoms): from 45 s (1 face) to 3.6 min (14 faces) on 16 vCPUs, summing to 5.5 min.", "r²SCAN+rVV10 relaxation in a fixed cell, 4 runs (cell with vacuum): from 51 s (9 atoms, 81 k-points, 4 steps) to 17 min (54 atoms, 10 k-points, 6 steps) on 16 vCPUs, summing to 40 min.", "r²SCAN+rVV10 single point (9 atoms, 169 k-points, cell with vacuum): 31 s on 4 vCPUs (AMD EPYC).", "r²SCAN+rVV10 single point, 7 runs: from 18 s (9 atoms, 676 k-points) to 11 min (54 atoms, 21 k-points, cell with vacuum) on 16 vCPUs, summing to 19 min.", "Together these used 17 vCPU-hours.", "These runs were for 4 cuts of its faces together."]}}